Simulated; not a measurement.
{"formula": "KCe3S6", "space_group": "P2_1/m", "property": "orbital make-up of the electronic states", "method": {"name": "r²SCAN+rVV10, with Löwdin's projections of the states", "program": "our DFT code", "known_error": "In our tests on 61 crystals, our DFT code and VASP agreed within 0.05 eV on a centre and 1 point on a share nine times in ten, but another choice of orbitals often changes a share by 10 to 60% of itself, and typically moves a centre by 0.1 eV, or by 0.3 for an early metal's d and 0.7 for a metal's p."}, "notes": ["Our DFT code projects the states on free atoms' orbitals, made orthogonal by Löwdin's method, and our own script averages over energy, so counts and shares are approximate.", "A shell's centre is the mean energy of the middle 80% of its filled states, over all its element's atoms, and its marks are the means around their 10% and 90% points. Its count includes its share of the bonds, so a formally empty shell has one too.", "Energies are from the Fermi level, and states are counted down to −12 eV, or −17 for K 3p, Ce 5d and S 3p. A shell may have gaps between its marks, so its centre is a mean and needn't be a level. Weight in a distant band can pull a mark far out, and the centre too.", "Densities of states are of both spins, and are converged to about 5%, except beside narrow peaks and in dips. Those at the Fermi level are averaged over about 0.1 eV, so beside a steep edge they take in its tail.", "The empty d shell of K isn't projected on, though those of Ca, Sr and Ba are. So the other atoms' figures take in part of that weight, and can read up to about a fifth higher than they would beside one of those three.", "Most metals' empty p shells aren't projected on, so their neighbours' counts and shares take in part of that weight.", "The d shell of Ce is wide enough to take in part of the neighbours' states, so its weight in the filled states and at the Fermi level can be too high.", "These states are calculated without spin–orbit coupling, which would split Ce 4f.", "The remaining notes are on the crystal's structure and ground state.", "r²SCAN leaves the 4f electron of trivalent Ce at the Fermi level, which can make an insulator a metal. A partly filled 4f shell has several states in r²SCAN, and a calculation can end in one that is up to 0.1 eV per atom above the lowest.", "r²SCAN+rVV10 can give a metal moments that are too large, or that the real one lacks, and can choose the wrong order."], "structure": {"cell": {"a": 11.352, "b": 4.205, "c": 11.412, "beta": 107.18}, "sites": [["K", "2e", 0.0835, 0.25, 0.1919], ["Ce", "2e", 0.1611, 0.25, 0.5842], ["Ce", "2e", 0.4838, 0.25, 0.3263], ["Ce", "2e", 0.6895, 0.25, 0.0165], ["S", "2e", 0.1482, 0.25, 0.928], ["S", "2e", 0.3832, 0.25, 0.5257], ["S", "2e", 0.4604, 0.25, 0.0803], ["S", "2e", 0.6827, 0.25, 0.7696], ["S", "2e", 0.7242, 0.25, 0.2735], ["S", "2e", 0.9192, 0.25, 0.5829]], "relaxed_in": "r²SCAN+rVV10", "starting_structure": "a calculated one from the Alexandria database"}, "values": {"filled_shells": {"K 3p": {"electrons_per_atom": 6.0, "centre_eV": -13.51, "lower_mark_eV": -13.6, "upper_mark_eV": -13.4}, "Ce 5d": {"electrons_per_atom": 2.0, "centre_eV": null, "lower_mark_eV": null, "upper_mark_eV": -1.8}, "Ce 4f": {"electrons_per_atom": 1.1, "centre_eV": -1.13, "lower_mark_eV": -2.5, "upper_mark_eV": 0.0}, "S 3p": {"electrons_per_atom": 4.6, "centre_eV": -2.44, "lower_mark_eV": -3.8, "upper_mark_eV": -1.3}}, "states_at_the_fermi_level_per_eV_per_atom": 1.04, "mean_states_per_eV_per_atom_in_ranges_from_the_fermi_level": {"−1.5 to 0 eV": 0.47, "−0.3 to 0 eV": 0.36, "0 to 0.3 eV": 0.32, "0 to 1.5 eV": 2.53}, "shares_at_the_fermi_level_percent": {"Ce 4f": 98, "S 3p": 1}, "states_at_the_fermi_level_per_eV_per_atom_of_its_element": {"Ce 5d": 0.015, "Ce 4f": 3.4, "S 3p": 0.022}}, "ground_state": {"method": "r²SCAN+rVV10", "program": "our DFT code", "energy_above_hull_meV_per_atom": 41, "magnetic_order": "ferrimagnetic", "kind_of_order_is_decided_in_this_method": false}, "notes_on_the_results": {"notes": ["Part of Ce 5d lies far down, among the s bands, which pull its lower mark down to −12.1 eV, and can pull its centre too, which comes out at −4.09 eV, so neither is given as a value.", "Within 1.5 eV of the Fermi level the density of states, per eV and atom and averaged over about 0.1 eV, is highest (4.87) at +1.15 eV. It stays above half of that from +0.98 to +1.38 eV. Unaveraged, it is under 0.002, as in a gap or a very light band, from about −0.83 to −0.08 eV."]}, "run_times": {"this_property": ["Our DFT code, r²SCAN+rVV10 single point with density of states (20 atoms, 144 k-points, 576-point k-mesh for the density of states, spin-polarised): 11 min on 16 vCPUs (Intel Xeon)."]}}